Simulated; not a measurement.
{"formula": "Ca2HfZrP4", "space_group": "P2/m", "property": "optical response and colour of a metal", "method": {"name": "r²SCAN", "program": "dft", "known_error": "In our tests on 21 metals, its reflectance near 633 nm missed the measured one by 4 percentage points in the median, but by 19 to 28 in copper, TiN and AuAl₂, and in an earlier test by 38 in VN."}, "notes": ["The spectrum is that of independent particles, without local fields or spin–orbit coupling. The free electrons' damping isn't calculated, but taken as 0.1 eV. The transitions between bands are smeared by 0.1 eV, and their lifetimes, which would smooth peaks and dips, are left out.", "A reflectance is a flat surface's at normal incidence, and the colour is that of its mirror reflection in daylight. They and ε are means over polarisations. The film is free-standing and has that mean ε, and the sunlight is AM1.5G. The sphere is far smaller than the wavelength, and a value for a range is a mean over photon energy. The dip is the lowest clear local minimum from 390 to 750 nm, and its place is only rough.", "The lowest plasmon is taken as the first energy at which ε₁ rises through zero with an ε₂ under 2, or under 5 if that zero is sharp. The strongest peak of energy loss can lie far higher. Over 8 eV ε₁ often grazes zero, so the plasmon can be many eV wide, and another zero could have counted. Its energy hasn't been tested against measurement."], "values": {"unscreened_plasma_energy_of_free_electrons_eV": 1.93, "least_unscreened_plasma_energy_over_polarisations_eV": 1.68, "polarisation_of_plasmon_and_onset": "in the direction in which the crystal conducts best", "lowest_plasmon_eV": 17.12, "interband_onset_eV": null, "reflectance_percent": {"450 nm": 28, "550 nm": 46, "633 nm": 45, "650 nm": 45}, "permittivity_at_633_nm": {"ε1": 4.4, "ε2": 16}, "dip_in_reflectance": {"wavelength_nm": 420, "reflectance_percent": 26}, "interband_ε2": {"0.5 eV": 1.3, "0.75 eV": 0.41, "1 eV": 4.8, "1.25 eV": 18, "1.5 eV": 20, "2 eV": 15, "3 eV": 5.7, "5 eV": 10}, "colour_CIELAB": {"L*": 72, "a*": -4, "b*": 18, "C*": 19}, "sunlight_absorbed_by_an_opaque_piece_percent": 59, "daylight_through_a_10_nm_film_percent": 37, "width_of_hyperbolic_range_eV": 0.0, "absorption_of_a_small_sphere_in_water_um2_per_um3": {"400 to 700 nm": 17, "700 to 1350 nm": 3.8}, "mean_interband_ε2_from_800_to_2500_nm": 8.8}, "structure": {"cell": {"a": 6.662, "b": 3.846, "c": 6.958, "beta": 108.61}, "sites": [["Ca", "1a", 0, 0, 0], ["Ca", "1e", 0.5, 0.5, 0], ["Hf", "1f", 0, 0.5, 0.5], ["Zr", "1g", 0.5, 0, 0.5], ["P", "2m", 0.2387, 0, 0.7226], ["P", "2n", 0.2567, 0.5, 0.2765]], "relaxed_in": "r²SCAN", "starting_structure": "a calculated one from the Alexandria database"}, "ground_state": {"method": "r²SCAN", "program": "dft", "energy_above_hull_meV_per_atom": 0, "magnetic_order": "none"}, "notes_on_the_results": {"notes": ["The free electrons' plasma energy is 1.93 eV (2.1 at 4° from a, 2.0 along b and 1.7 nearly perpendicular to the ab plane). The plasmon is given for light polarised in the direction in which the crystal conducts best. That polarisation's ε₁ first rises through zero at 0.52 eV, but with an ε₂ of 4.4 that is too damped to count as a plasmon. With such a loss a zero counts only if its width is under a fifth of its energy, and this one's width is 0.11 eV, which depends on the assumed damping. The lowest zero that is sharp, or has little loss, is the plasmon at 17.12 eV.", "Up to 8 eV, the mean ε₂ of the transitions between bands has local peaks of 20 at 1.4 eV and 10 at 4.3 eV. For light polarised in the direction in which the crystal conducts best, the ε₂ of the transitions between bands is already over 1 at 0.3 eV, the lowest energy that is looked at, so no onset is given. But it falls under 1 higher up. Counting only energies below 5 eV, it stays there longest from 0.58 eV, and that stretch ends at 0.86 eV. A clear window, in which it stays under 1 just above the plasmon, is looked for only where the plasmon lies under 5 eV.", "At 633 nm, by axis, ε is 3.4 + 19i along a, 3.5 + 19i along b and 6.4 + 8.7i perpendicular to the ab plane. Depending on the polarisation, the reflectance runs from 34 to 50%, a contrast of 17 points by the unrounded values.", "Between 0.5 and 5 eV, a small sphere of it in water absorbs with its most prominent peak at 2.52 eV, where its cross-section for each volume is 25 μm² per μm³ and ε is −0.48 + 7.0i for the polarisation that absorbs most. By 5 eV that cross-section has risen further, to 39. The sphere's plasmon needs ε₁ near −3.5 and a small ε₂.", "From 2.12 eV to 2.55 eV, ε₁ is negative for one polarisation and positive for another, and that is the widest of several such stretches. But to count as hyperbolic it has to be larger in size than ε₂ in both, and no such range is 0.05 eV wide. Within that stretch it comes nearest at 2.32 eV, where ε is −3.4 + 11i along a and 6.1 + 7.0i perpendicular to the ab plane."]}, "run_times": {"this_property": ["r²SCAN single point with independent-particle optics (8 atoms, 378 k-points, 110 bands, k·p interpolation between the k-points): 1.9 min on 4 vCPUs (AMD EPYC)."]}}